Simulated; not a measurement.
{"formula": "KBaYSi2O7", "space_group": "P2_1/c", "property": "refractive index and optical absorption", "method": {"name": "r²SCAN by independent particles, moved to HSE06's gap, without excitons, local fields, phonons or spin–orbit coupling", "program": "dft", "known_error": "In our tests on 54 crystals with direct gaps over 1.2 eV, it missed the refractive index measured below the gap by 3% on average, while Abbe numbers were about a quarter too high, and absorption near the edge was often only half the measured."}, "notes": ["The onsets share the error of HSE06's gap. In our tests on 19 crystals other than halides to which it gave over 6 eV, HSE06 missed the measured gap, mostly an edge of absorption, by 0.65 eV on average, and was usually too narrow.", "The remaining notes are on the crystal's structure and ground state.", "The gap in r²SCAN is typically 20 to 30% too narrow, by our tests."], "values": {"refractive_index_at_long_wavelengths": 1.69, "electronic_permittivity": 2.85, "refractive_index_at_589_nm": 1.7, "refractive_index_at_589_nm_by_polarisation": {"perpendicular to the ab plane": 1.69, "along b": 1.71, "along a": 1.71}, "birefringence_at_long_wavelengths": 0.024, "birefringence_at_589_nm": 0.026, "abbe_number": 61, "onset_of_direct_absorption_at_1_per_μm_eV": 7.22, "onset_above_band_gap_eV": 0.73, "onset_of_direct_absorption_at_10_per_μm_eV": 7.65, "direct_absorption_at_589_nm_per_μm": 0, "efficiency_of_an_ideal_solar_cell_0.5_μm_thick_by_direct_absorption_percent": 0.0}, "structure": {"cell": {"a": 9.78, "b": 5.729, "c": 14.237, "beta": 117.01}, "sites": [["K", "4e", 0.0041, 0.2347, 0.1351], ["Ba", "4e", 0.4648, 0.2309, 0.328], ["Y", "4e", 0.2612, 0.2406, 0.5218], ["Si", "4e", 0.171, 0.7447, 0.1464], ["Si", "4e", 0.3265, 0.7287, 0.3786], ["O", "4e", 0.0088, 0.2404, 0.4361], ["O", "4e", 0.1777, 0.7029, 0.7638], ["O", "4e", 0.2577, 0.0013, 0.6513], ["O", "4e", 0.2639, 0.5395, 0.6271], ["O", "4e", 0.2998, 0.0347, 0.9083], ["O", "4e", 0.3239, 0.5807, 0.9612], ["O", "4e", 0.4798, 0.7431, 0.3613]], "relaxed_in": "r²SCAN", "starting_structure": "a measured one from the Crystallography Open Database"}, "ground_state": {"method": "r²SCAN", "program": "dft", "energy_above_hull_meV_per_atom": 0, "magnetic_order": "none"}, "notes_on_the_results": {"notes": ["Every transition is moved up by 1.00 eV, which makes the least direct gap 6.49 eV, as in HSE06. That is also its band gap.", "The transition across r²SCAN's least direct gap, at Γ, is forbidden or nearly so: its Kane energy 2|p|²/m is under 0.01 eV. The first transition at that point whose mean Kane energy is 1 eV or more lies 0.75 eV higher.", "Direct absorption that is under 1 per μm, but can still matter in a thick piece, begins at the least direct gap of 6.49 eV.", "Some polarisation reaches 1 per μm at 7.15 eV, and at 7.25 eV all of them do, a spread of 0.10 eV. The first polarisation lies along b and the last at 11° from a, 90° apart.", "Up to 13 eV, the mean ε₂, smoothed by 0.1 eV, has peaks of 3.2 at 8.6 eV and 3.0 at 11.9 eV."]}, "run_times": {"this_property": ["HSE06 single point with band energies (48 atoms, 8 k-points, bands at 4 k-points): 31 s on 32 vCPUs (AMD EPYC).", "r²SCAN single point with independent-particle optics (48 atoms, 30 k-points, 349 bands, k·p interpolation between the k-points): 63 s on 16 vCPUs (AMD EPYC).", "r²SCAN single point with independent-particle optics (48 atoms, 30 k-points, 1 k-point for the optics, 133 empty bands): 35 s on 16 vCPUs (AMD EPYC).", "Together these used 43 vCPU-minutes."]}}